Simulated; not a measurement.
{"formula": "Y12Ni6Au", "space_group": "Im-3", "property": "Mössbauer parameters", "of": {"nucleus": "197Au"}, "method": {"name": "r²SCAN", "program": "dft", "known_error": "In our tests on ten salts, and no alloy, its splittings missed the measured ones by 0.4 mm/s on average, and by as much where they were small."}, "notes": ["The parameters are for atoms at rest. They are calculated with harder PAW data than usual. Velocities are for the γ ray of 77.3 keV.", "The hyperfine field rests on the calculated magnetic order, leaves out its orbital and dipolar parts, which can be as large, and isn't given as a value. It has hardly been tested at this nucleus, and may be several times off.", "The line was fitted to shifts from −1.47 to +2.45 mm/s, so one outside that range may be further off.", "The values leave out spin–orbit coupling."], "caution": "The crystal's structure or ground state is in some doubt; see the notes after the results.", "values": {"sites": {"Au": {"isomer_shift_mm_per_s": null, "quadrupole_splitting_mm_per_s": 0, "contact_hyperfine_field_T": null}}}, "structure": {"cell": {"a": 9.646}, "sites": [["Y", "24g", 0, 0.1864, 0.3009], ["Ni", "12e", 0.1225, 0, 0.5], ["Au", "2a", 0, 0, 0]], "relaxed_in": "r²SCAN", "starting_structure": "a calculated one from the Alexandria database"}, "ground_state": {"method": "r²SCAN", "program": "dft", "energy_above_hull_meV_per_atom": 30, "magnetic_order": "ferromagnetic", "kind_of_order_is_decided_in_this_method": false}, "notes_on_the_results": {"notes": ["At Au the isomer shift comes out as +3.95 mm/s.", "At Au the calculation gives a contact hyperfine field of −59.2 T, counted as positive along the crystal's net spin moment.", "By Löwdin's projections, Au's d orbitals hold 9.60 electrons. These counts move charge from anions to cations, so they compare only between sites with like neighbours, and to about 0.03 electron.", "The isomer shift is against a source in Pt, from the density at the nucleus by a straight line that is fitted to the measured shifts of 12 sites. It misses those by nearly a fifth of their range, so the shift isn't given as a value.", "The remaining notes are on the crystal's structure and ground state.", "The magnetic order is undecided, since the lowest states are too close to rank with confidence. DFT often gives a metal weak moments that the real one lacks, so this one's may not be real."]}, "run_times": {"this_property": ["r²SCAN single point with electric field gradients, 2 runs (19 atoms, spin-polarised, 800 eV cutoff): 76 s (6×6×6 k-mesh) and 2.7 min (8×8×8 k-mesh) on 16 vCPUs (AMD EPYC).", "r²SCAN single point (19 atoms, 6×6×6 k-mesh, spin-polarised): 36 s on 16 vCPUs (AMD EPYC).", "Together these used 73 vCPU-minutes."]}}